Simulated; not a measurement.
{"formula": "Sr2N", "space_group": "P-3m1", "property": "orbital make-up of the electronic states", "method": {"name": "r²SCAN+rVV10, with Löwdin's projections of the states", "program": "our DFT code", "known_error": "In our tests on 61 crystals, our DFT code and VASP agreed within 0.05 eV on a centre and 1 point on a share nine times in ten, but another choice of orbitals often changes a share by 10 to 60% of itself, and typically moves a centre by 0.1 eV, or by 0.3 for an early metal's d and 0.7 for a metal's p."}, "notes": ["Our DFT code projects the states on free atoms' orbitals, made orthogonal by Löwdin's method, and our own script averages over energy, so counts and shares are approximate.", "A shell's centre is the mean energy of the middle 80% of its filled states, over all its element's atoms, and its marks are the means around their 10% and 90% points. Its count includes its share of the bonds, so a formally empty shell has one too.", "What a shell has below the lowest energy that is counted, as in the 2s bands of N, O and F, is left out, so its count can be short.", "Energies are from the Fermi level, and states are counted down to −12 eV. A shell may have gaps between its marks, so its centre is a mean and needn't be a level. Weight in a distant band can pull a mark far out, and the centre too.", "Densities of states are of both spins, and are converged to about 5%, except beside narrow peaks and in dips. Those at the Fermi level are averaged over about 0.1 eV, so beside a steep edge they take in its tail.", "The rest of the states lies in shells that aren't named, such as most elements' outer s, or in no orbital, as between the atoms. Most metals' empty p shells aren't projected on, so their neighbours' counts and shares take in part of that weight.", "The empty d shell of Sr is projected on for the shares, and not for the counts.", "The d shell of Sr is wide enough to take in part of the neighbours' states, so its weight at the Fermi level can be too high."], "values": {"filled_shells": {"N 2p": {"electrons_per_atom": 4.8, "centre_eV": -1.8, "lower_mark_eV": -2.5, "upper_mark_eV": -1.4}}, "states_at_the_fermi_level_per_eV_per_atom": 0.28, "mean_states_per_eV_per_atom_in_ranges_from_the_fermi_level": {"−1.5 to 0 eV": 0.32, "−0.3 to 0 eV": 0.28, "0 to 0.3 eV": 0.28, "0 to 1.5 eV": 0.39}, "shares_at_the_fermi_level_percent": {"Sr 4d": 56, "N 2p": 13, "the rest": 31}, "states_at_the_fermi_level_per_eV_per_atom_of_its_element": {"Sr 4d": 0.24, "N 2p": 0.11}}, "structure": {"cell": {"a": 3.816, "c": 6.985}, "sites": [["Sr", "2d", "1/3", "2/3", 0.1953], ["N", "1a", 0, 0, 0]], "relaxed_in": "r²SCAN+rVV10", "starting_structure": "a calculated one from the Open Quantum Materials Database"}, "ground_state": {"method": "r²SCAN+rVV10", "program": "our DFT code", "energy_above_hull_meV_per_atom": 0, "magnetic_order": "none"}, "notes_on_the_results": {"notes": ["Within 1.5 eV of the Fermi level the density of states, per eV and atom and averaged over about 0.1 eV, is highest (3.57) at the lower end of that range. Within 1.5 eV of the Fermi level it is lowest (0.088) at −1.25 eV."]}, "run_times": {"this_property": ["Our DFT code, r²SCAN+rVV10 single point with density of states, 2 runs (3 atoms, 605 k-points, 4,000-point k-mesh for the density of states): 13 to 15 s each on 4 vCPUs (AMD EPYC).", "Of these, the runs added for the analysis of the shells (methods run: r²SCAN+rVV10) used 60 vCPU-seconds.", "Of these, the runs added for the analysis of the Fermi level (methods run: r²SCAN+rVV10) used 52 vCPU-seconds.", "A calculation may also rest on runs that weren't added for it."]}}